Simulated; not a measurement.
{"formula": "CaMnO3", "space_group": "Cmcm", "property": "orbital make-up of the electronic states", "method": {"name": "r²SCAN+U (U = 1.7 eV on Mn), with Löwdin's projections of the states", "program": "our DFT code", "known_error": "In our tests on eleven compounds of Cr to Ni, VASP's U, which acts on other orbitals than our DFT code's, gave the d states 1 to 9 points more of the valence edge, in one made the lowest empty state another band's, and moved the d states' centre up by up to 0.4 eV and the anion's p down by up to 0.6 in the five where those were compared, while another choice of orbitals often changes a share by 10 to 60% of itself."}, "notes": ["Our DFT code projects the states on free atoms' orbitals, made orthogonal by Löwdin's method, and our own script averages over energy, so counts and shares are approximate.", "A shell's centre is the mean energy of the middle 80% of its filled states, over all its element's atoms, and its marks are the means around their 10% and 90% points. Its count includes its share of the bonds, so a formally empty shell has one too.", "What a shell has below the lowest energy that is counted, as in the 2s bands of N, O and F, is left out, so its count can be short.", "Energies are from the valence-band top, and states are counted down to −12 eV. A shell may have gaps between its marks, so its centre is a mean and needn't be a level. Weight in a distant band can pull a mark far out, and the centre too.", "The U lowers the filled states of the shell that it acts on and raises the empty ones, so these figures depend on its size.", "The shares of the highest filled and the lowest empty state are means over any states that are degenerate with them. Those within 0.3 eV can differ, since a flatter band nearby can outweigh that state.", "The rest of the states lies in shells that aren't named, such as most elements' outer s, or in no orbital, as between the atoms. Most metals' empty p shells aren't projected on, so their neighbours' counts and shares take in part of that weight.", "The empty d shell of Ca is projected on for the shares, and not for the counts.", "The d shell of Ca is wide enough to take in part of the neighbours' states, so its weight in the filled states can be too high.", "The remaining notes are on the crystal's structure and ground state.", "In our tests on oxides, the gap in r²SCAN with a U missed measured ones by 0.5 eV on average, and was about as often too wide as too narrow.", "r²SCAN+U can choose the wrong magnetic order, or give one to a crystal that really has none."], "caution": "The crystal's structure or ground state is in some doubt; see the notes after the results.", "structure": {"cell": {"a": 2.936, "b": 9.818, "c": 7.163}, "sites": [["Ca", "4c", 0, 0.2568, 0.25], ["Mn", "4a", 0, 0, 0], ["O", "4c", 0, 0.9361, 0.25], ["O", "8f", 0, 0.3755, 0.548]], "relaxed_in": "r²SCAN+U (U = 1.7 eV on Mn)", "starting_structure": "a calculated one from the Open Quantum Materials Database"}, "values": {"filled_shells": {"Mn 3d": {"electrons_per_atom": 4.8, "centre_eV": -4.18, "lower_mark_eV": -5.9, "upper_mark_eV": -1.6}, "O 2p": {"electrons_per_atom": 5.1, "centre_eV": -2.75, "lower_mark_eV": -5.1, "upper_mark_eV": -0.8}}, "shares_within_0.3_eV_of_the_valence_band_top_percent": {"O 2p": 81, "Mn 3d": 15, "Ca 3d": 3, "the rest": 1}, "shares_within_0.3_eV_of_the_conduction_band_bottom_percent": {"Mn 3d": 54, "O 2p": 34, "Ca 3d": 3, "the rest": 9}, "shares_of_the_highest_filled_state_percent": {"O 2p": 79, "Mn 3d": 17, "Ca 3d": 3, "the rest": 1}, "shares_of_the_lowest_empty_state_percent": {"Mn 3d": 56, "O 2p": 33, "Ca 3d": 2, "the rest": 9}, "other_spins_edge_below_the_valence_band_top_eV": 0.28, "other_spins_edge_above_the_conduction_band_bottom_eV": 0.58, "top_and_bottom_have_opposite_spins": false}, "ground_state": {"method": "r²SCAN+U", "program": "our DFT code", "energy_above_hull_meV_per_atom": 44, "magnetic_order": "ferromagnetic"}, "notes_on_the_results": {"notes": ["The remaining notes are on the crystal's structure and ground state.", "Another structure of this formula, one from the Materials Project in space group Pnma, lies 32 meV per atom below the crystal."]}, "run_times": {"this_property": ["Our DFT code, r²SCAN+U single point with density of states, 2 runs (10 atoms, 324 k-points, 3,200-point k-mesh for the density of states, spin-polarised): 43 to 60 s each on 16 vCPUs (Intel Xeon).", "Of these, the runs added for the analysis of the shells (methods run: r²SCAN+U) used 11 vCPU-minutes.", "Of these, the runs added for the analysis of the band edges (methods run: r²SCAN+U) used 16 vCPU-minutes.", "A calculation may also rest on runs that weren't added for it."]}}